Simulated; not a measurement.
{"formula": "Sr2P2S6", "space_group": "P2_1/c", "property": "elastic stiffness", "method": {"name": "r²SCAN, from the stresses under strains of about 1% with the atoms relaxed, at 0 K", "program": "dft", "known_error": "In our tests of r²SCAN on semiconductors and insulators without moments, the bulk modulus was typically 6% from the measured one (167 crystals), and the shear modulus 4%, mostly too high (57)."}, "notes": ["The constants are the independent ones, in Voigt's notation, with x along a and y in the plane of a and b.", "The first three moduli are a polycrystal's, as Hill's means of Reuss's and Voigt's bounds, and they give the sound speeds and the Debye temperature. The hydrostatic bulk modulus is a single crystal's, in the limit of zero pressure. The minimum conductivity is Cahill's estimate of what vibrations alone would carry in the same solid fully disordered, at high temperature, and isn't the crystal's.", "An elastically stable crystal can still have unstable vibrations.", "The remaining notes are on the crystal's structure and ground state.", "The gap in r²SCAN is typically 20 to 30% too narrow, by our tests."], "structure": {"cell": {"a": 6.718, "b": 7.63, "c": 11.441, "beta": 124.26}, "sites": [["Sr", "4e", 0.2092, 0.1133, 0.2493], ["P", "4e", 0.1285, 0.6071, 0.0655], ["S", "4e", 0.0894, 0.2024, 0.9415], ["S", "4e", 0.2794, 0.688, 0.9633], ["S", "4e", 0.3602, 0.5037, 0.2588]], "relaxed_in": "r²SCAN", "starting_structure": "a calculated one from the Materials Project"}, "values": {"bulk_modulus_GPa": 32.0, "shear_modulus_GPa": 16.7, "young_modulus_GPa": 42.8, "poisson_ratio": 0.28, "elastically_stable": true, "elastic_constants_GPa": {"C11": 43.4, "C12": 22.0, "C13": 25.0, "C22": 47.5, "C23": 25.9, "C33": 53.8, "C44": 24.7, "C55": 21.9, "C66": 17.3, "C15": -2.1, "C25": -0.2, "C35": -0.8, "C46": -2.3}, "density_g_per_cm3": 2.94, "hydrostatic_bulk_modulus_GPa": 31.7, "bulk_modulus_bounds_GPa": [31.7, 32.3], "shear_modulus_bounds_GPa": [15.9, 17.6], "universal_anisotropy_index": 0.54, "bulk_over_shear_modulus": 1.91, "young_moduli_along_x_y_z_GPa": [28.8, 31.9, 34.6], "linear_compressibilities_along_x_y_z_per_TPa": [13.5, 11.0, 7.07], "longitudinal_sound_speed_km_per_s": 4.3, "transverse_sound_speed_km_per_s": 2.38, "mean_sound_speed_km_per_s": 2.66, "debye_temperature_K": 273, "minimum_lattice_thermal_conductivity_W_per_m_K": 0.6}, "ground_state": {"method": "r²SCAN", "program": "dft", "energy_above_hull_meV_per_atom": 0, "magnetic_order": "none"}, "run_times": {"this_property": ["r²SCAN relaxation in a fixed cell for the elastic constants, 9 runs (20 atoms, 36 k-points): from 7 s (1 step) to 47 s (5 steps) on 16 vCPUs (AMD EPYC), summing to 4.0 min."]}}